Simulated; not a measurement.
{"formula": "Tb2Cu2In", "space_group": "P4/mbm", "property": "Bader charges", "method": {"name": "r²SCAN, with Bader's analysis of the density", "program": "our DFT code", "known_error": "In our tests on ten compounds of lanthanides with 4f in the core, our DFT code's charge on the lanthanide was 0.03 to 0.08 e higher than VASP's, and no other element's differed by more."}, "notes": ["A Bader charge is not an oxidation state: in a salt it's usually smaller, and in an alloy it also counts how the atoms share the space.", "Our own script averages the atoms' charges, and gives any maximum of the density on a bond between two like atoms of a non-metal or metalloid to those atoms.", "Electrons between the atoms, as in an electride, count as an atom's unless the density has a maximum there.", "The remaining notes are on the crystal's structure and ground state.", "Tb is calculated as trivalent, with its 4f electrons held in the core, so their moment and levels are left out. Its PAW file is pslibrary's, regenerated with an added f projector that was set by agreement with VASP."], "structure": {"cell": {"a": 7.516, "c": 3.723}, "sites": [["Tb", "4g", 0.1739, 0.6739, 0], ["Cu", "4h", 0.3808, 0.8808, 0.5], ["In", "2b", 0, 0, 0.5]], "relaxed_in": "r²SCAN", "starting_structure": "a calculated one from the Materials Project"}, "values": {"mean_charges_e": {"Tb": 1.44, "Cu": -1.05, "In": -0.76}, "mean_basin_volumes_Å3": {"Tb": 18.1, "Cu": 20.3, "In": 28.5}}, "ground_state": {"method": "r²SCAN", "program": "our DFT code", "energy_above_hull_meV_per_atom": 0, "magnetic_order_without_4f_moments": "none"}, "run_times": {"this_property": ["Our DFT code, r²SCAN single point with Bader charges (10 atoms, 448 k-points): 35 s on 4 vCPUs (AMD EPYC)."]}}